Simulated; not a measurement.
{"formula": "ZrP2S6", "space_group": "P4_2/m", "property": "infrared spectrum", "method": {"name": "r²SCAN, from the harmonic vibrations at Γ and the Born charges", "program": "dft", "known_error": "In our tests of r²SCAN on 200 measured infrared and Raman lines of 41 crystals, half of the frequencies were within 1.6% and nine in ten within 7%, soft ones worst, but no intensity was compared with a measurement."}, "notes": ["By symmetry, the optical modes are 7Ag + 8Bg + 6Eg, seen in Raman spectra alone; 5Au + 7Eu, seen in infrared spectra alone; and 5Bu, seen in neither.", "The lines are at their harmonic, transverse frequencies. Stability away from Γ wasn't calculated. Only some are described one by one, mostly the strongest. Intensities are areas, averaged over directions and for a mole of the formula as it's written. A relative one has the largest as 100, and is null where symmetry forbids the line. Brackets give the direction of the field that is absorbed. Only the main shares of the kinetic energy are given.", "The remaining notes are on the crystal's structure and ground state.", "The gap in r²SCAN is typically 20 to 30% too narrow, by our tests."], "caution": "Some of these results are doubtful; see the notes after them.", "structure": {"cell": {"a": 6.799, "c": 9.548}, "sites": [["Zr", "2e", 0, 0, 0.25], ["P", "4j", 0.0554, 0.3431, 0], ["S", "4j", 0.1807, 0.8405, 0], ["S", "8k", 0.2071, 0.3067, 0.1791]], "relaxed_in": "r²SCAN", "starting_structure": "a calculated one from the Materials Project"}, "values": {"infrared_active_lines": 12, "strongest_line_cm-1": 602, "its_intensity_km_per_mol": 946, "total_intensity_km_per_mol": 3230, "highest_polar_longitudinal_frequency_cm-1": 629, "lines": [{"frequency_cm-1": 58, "symmetry": "Eg", "relative_intensity": null, "raman_active": true, "kinetic_energy": "S 80%, Zr 17%", "motion": "turns P₂S₆ groups"}, {"frequency_cm-1": 155, "symmetry": "Au (∥ c)", "relative_intensity": 29, "raman_active": false, "kinetic_energy": "Zr 65%, S 31%", "motion": "stretches Zr–S"}, {"frequency_cm-1": 170, "symmetry": "Eu (⊥ c)", "relative_intensity": 10, "raman_active": false, "kinetic_energy": "S 54%, Zr 30%, P 16%", "motion": "bends P₂S₆ groups"}, {"frequency_cm-1": 253, "symmetry": "Au (∥ c)", "relative_intensity": 43, "raman_active": false, "kinetic_energy": "S 89%", "motion": "bends P₂S₆ groups"}, {"frequency_cm-1": 262, "symmetry": "Eu (⊥ c)", "relative_intensity": 19, "raman_active": false, "kinetic_energy": "P 52%, S 36%", "motion": "bends P₂S₆ groups"}, {"frequency_cm-1": 287, "symmetry": "Eu (⊥ c)", "relative_intensity": 87, "raman_active": false, "kinetic_energy": "S 72%, Zr 18%", "motion": "bends P₂S₆ groups"}, {"frequency_cm-1": 463, "symmetry": "Eu (⊥ c)", "relative_intensity": 33, "raman_active": false, "kinetic_energy": "S 82%, P 17%", "motion": "stretches P–S symmetrically"}, {"frequency_cm-1": 592, "symmetry": "Eu (⊥ c)", "relative_intensity": 14, "raman_active": false, "kinetic_energy": "P 57%, S 42%", "motion": "stretches P–S antisymmetrically"}, {"frequency_cm-1": 602, "symmetry": "Au (∥ c)", "relative_intensity": 100, "raman_active": false, "kinetic_energy": "P 59%, S 41%", "motion": "stretches P–S antisymmetrically"}, {"frequency_cm-1": 633, "symmetry": "Bu", "relative_intensity": null, "raman_active": false, "kinetic_energy": "P 60%, S 40%", "motion": "stretches P–S antisymmetrically"}], "all_absorbing_lines_cm-1": [84, 117, 136, 155, 170, 225, 253, 262, 287, 463, 592, 602], "their_relative_intensities": [0, 2, 3, 29, 10, 1, 43, 19, 87, 33, 14, 100]}, "ground_state": {"method": "r²SCAN", "program": "dft", "energy_above_hull_meV_per_atom": 0, "magnetic_order": "none"}, "notes_on_the_results": {"notes": ["The second strongest line, at 287 cm⁻¹, is 87% as strong as the strongest, so a small error could make them change places.", "The Born charges, as means over directions and each element's atoms, are 4.07 for Zr, 2.23 for P and −1.42 for S."]}, "run_times": {"this_property": ["r²SCAN DFPT Γ-point phonons, permittivity and Born charges with their ground state (18 atoms, 36 k-points, 144-point k-mesh for the field's response in a reduced basis): 6.3 min on 16 vCPUs (AMD EPYC)."]}}